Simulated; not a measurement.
{"formula": "Mg5Zn24", "space_group": "I-43m", "property": "plasma frequency and Fermi velocity", "method": {"name": "r²SCAN", "program": "The DFT code and BoltzTraP2 26.3.1", "known_error": "In our tests on 28 metals, its plasma frequencies missed the measured ones by 13% in the median and were mostly too high, most of all in the magnets Fe and FeSn, at 1.7 and 2.6 times the measured."}, "notes": ["BoltzTraP2 interpolated the bands from 897 irreducible k-points. The sums over the Fermi surface are at 300 K, without spin–orbit coupling. The plasma frequency is Drude's, unscreened. All electrons are taken to have one mean free path λ, which isn't calculated. Correlations that make electrons heavier are left out."], "values": {"plasma_frequency_eV": 5.43, "rms_fermi_velocity_1e5_m_per_s": 7.88, "resistivity_times_mean_free_path_1e-16_ohm_m2": 14.3}, "structure": {"cell": {"a": 9.59}, "sites": [["Mg", "2a", 0, 0, 0], ["Mg", "8c", 0.1866, 0.1866, 0.1866], ["Zn", "24g", 0.092, 0.092, 0.7167], ["Zn", "24g", 0.1407, 0.1407, 0.4635]], "relaxed_in": "r²SCAN", "starting_structure": "a calculated one from the Alexandria database"}, "ground_state": {"method": "r²SCAN", "program": "dft", "energy_above_hull_meV_per_atom": 37, "magnetic_order": "none"}, "notes_on_the_results": {"notes": ["On their own k-mesh, these sums have 0.28 states per eV and atom at the Fermi level."]}, "run_times": {"this_property": ["r²SCAN single point with band energies, 11 runs (29 atoms, 5×5×5 k-mesh): from 21 s (bands at 16 k-points) to 5.1 min (bands at 320 k-points) on 16 vCPUs (Intel Xeon), summing to 32 min.", "BoltzTraP2, band interpolation and Boltzmann transport, 6 runs (29 atoms, 15 bands): from 12 s (328 irreducible k-points) to 32 s (897 irreducible k-points) on 4 vCPUs (AMD EPYC), summing to 2.3 min.", "Together these used 8.7 vCPU-hours."]}}